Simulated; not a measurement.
{"guest": "Cl", "face": "tetragonal WSi₂(112)", "about": "Cl on the face and between the atoms under it. That bears on whether it gathers at the face of a growing film of WSi2, or is buried in it. The face was cut from the crystal with a = 3.23, c = 7.86 Å, with Si outermost. Its outer atoms shift off their symmetric places, in patterns that lie within 0.02 eV a cell of one another.", "coverage": "1 Cl atom in the cell, or 1.2 on each nm²", "method": "Plane-wave PAW DFT in VASP 6.6.1, with its usual datasets at 450 eV. rev-vdW-DF2 made the structures, from the proposals of the learned potential PET-MAD. RPBE, BEEF-vdW and r²SCAN+rVV10 are single points on those, with all lengths scaled to each one's own lattice. The face is an ideal one, in a small cell with no other defect, and energies are electronic unless they say otherwise. The slab is W20Si48, 10.4 Å thick with its lowest 20 atoms held, in a cell of 0.83 nm² by 24 Å. Its k-mesh is 3×2 shifted for structures and 4×4 shifted for energies, which are extrapolated from a Gaussian smearing of 0.2 eV, and have a dipole correction. The slab's runs have no spin, and each state was tested for a magnet from one start in rev-vdW-DF2. Against rev-vdW-DF2's, lengths are +0.5% in RPBE, +0.0% in BEEF-vdW, -0.6% in r²SCAN+rVV10. A depth is measured from the surface that a ball of radius 4 Å traces as it rolls over the film's nuclei. An atom is on the face where that is negative, shallow down to 2.15 Å, and deep from there to 4.3 Å.", "search": "PET-MAD relaxed 181 starts of the atom, on the face and under it, and found 9 minima that leave the other atoms on their sites. DFT relaxed the lowest few of each zone. A zone's state is the lowest that ended there. Any structure in which whole planes of the film had slid was set aside, even if lower, since these values are for the unfaulted film. PET-MAD then tried 96 bands between near minima, and 48 pushes of the atom. A top is the highest saddle that DFT converged on the lowest route that was found between two states, and was followed down on both sides. A route may begin at any site on the face whose depth is less than −0.8 Å, since moves along the face are taken to be easier. A lower state or route may exist, and a hop this near the face needn't have the bulk's barrier. Last, as a test, each buried state with a film atom over 0.6 Å off its clean site was shaken at random, by about 0.08 Å an atom, and relaxed again. One such shake can miss an unstable state.", "known_errors": ["Our check against measurements, mostly quoted ones, had only lone atoms in pure metals, with no halogen and only two on a lattice site. It added the interstitials' zero-point energies. For the deepest H's energy against the enthalpy of solution in the bulk, in 14 cases (H), rev-vdW-DF2 was off by a mean 0.11 eV (24% of their mean size), and by 21% in the changes between them, which met our mark. The first figure is 42% in RPBE, 52% in BEEF-vdW and 23% in r²SCAN+rVV10. For the face's state against the deepest, beside the enthalpy of segregation, in 15 cases (C, S, Si and H), rev-vdW-DF2 was off by a mean 0.29 eV (23% of their mean size), and by 56% in the changes between them, which missed our mark. The first figure is 25% in RPBE, 25% in BEEF-vdW and 30% in r²SCAN+rVV10. Those on a lattice site were off by 0.70 eV (50%) and 0.75 eV (79%), against measurements that we had marked beforehand as weak.", "For the barriers against measured ones, most of which are of diffusion in the bulk and were set beside the inner hop's, in 15 cases (C, H, N and O), rev-vdW-DF2 was off by a mean 0.24 eV (18% of their mean size), and by 34% in the changes between them, which missed our mark. The first figure is 17% in RPBE, 19% in BEEF-vdW and 19% in r²SCAN+rVV10.", "In random samples, the differences between a case's states and tops moved by a mean 0.01 eV (1% of their mean size) and at most 0.10 eV, in 174 cases, with two more k-points each way in rev-vdW-DF2. Lone atoms' formation energies then moved by a mean 0.01 eV (1% of their mean size) and at most 0.14 eV, in 171 cases. The Bader charges' grid wasn't tested.", "Our DFT code, a second code with its own datasets, differed on the energies between states and tops by a mean 0.02 eV (1% of their mean size) and at most 0.14 eV, in 122 cases, and in r²SCAN+rVV10 by a mean 0.02 eV (1% of their mean size) and at most 0.15 eV, in 122 cases. It didn't repeat the formation energies.", "On lattice sites, a larger slab moved those differences in rev-vdW-DF2 by a mean 0.11 eV (13% of their mean size) and at most 0.53 eV, in 18 cases, and the formation energies by a mean 0.09 eV (5% of their mean size) and at most 0.59 eV, in 20 cases.", "Between the atoms, a larger slab moved those differences in rev-vdW-DF2 by a mean 0.08 eV (4% of their mean size) and at most 0.37 eV, in 9 cases, and the formation energies by a mean 0.05 eV (4% of their mean size) and at most 0.20 eV, in 9 cases.", "With three times the starts, on the same potential, 1 of 119 states and 1 of 15 tops were new or over 0.05 eV lower."], "states": {"on the face": {"formation_energy_eV": {"from": "HCl less ½ H2, in the gas", "rev-vdW-DF2": -1.58, "RPBE": -1.31, "BEEF-vdW": -1.55, "r²SCAN+rVV10": -1.7, "range": "0.39 eV, 25% of their mean size", "signs": "agree"}, "in_rev-vdW-DF2": {"depth_Å": -2.1, "height_over_the_clean_face's_outermost_atoms_Å": 2.18, "nearest_neighbours_Å": {"Si": [2.1]}, "bader_charge_e": -0.72, "largest_move_of_a_film_atom_Å": 0.25, "strain_energy_of_the_film_without_its_guests_on_the_structures_mesh_eV": 0.03, "wavenumbers_cm-1": "72 82 315", "it_and_its_neighbours_Å": "Cl 0.00 0.00 2.18; Si -0.08 -0.03 0.08"}}, "shallow": "No minimum was found that leaves the other atoms on their sites. DFT's starts there ended 3 with one of the film's atoms moved by over 1.5 Å. The lowest structure at that depth, with one of the film's atoms moved by over 1.5 Å, lies +4.93 eV from the state on the face, in rev-vdW-DF2 on the structures' mesh.", "deep": {"formation_energy_eV": {"from": "HCl less ½ H2, in the gas", "rev-vdW-DF2": 7.83, "RPBE": 8.61, "BEEF-vdW": 8.52, "r²SCAN+rVV10": 8.74, "range": "0.91 eV, 11% of their mean size", "signs": "agree"}, "energy_over_that_on_the_face_eV": {"rev-vdW-DF2": 9.4, "RPBE": 9.92, "BEEF-vdW": 10.07, "r²SCAN+rVV10": 10.44, "range": "1.04 eV, 10% of their mean size", "signs": "agree"}, "in_rev-vdW-DF2": {"depth_Å": 3.85, "height_over_the_clean_face's_outermost_atoms_Å": -4.36, "nearest_neighbours_Å": {"Si": [2.21, 2.22, 2.54, 2.68, 2.69], "W": [2.23, 2.23]}, "bader_charge_e": -1.13, "largest_move_of_a_film_atom_Å": 0.62, "strain_energy_of_the_film_without_its_guests_on_the_structures_mesh_eV": 4.84, "wavenumbers_cm-1": "270 369 480", "it_and_its_neighbours_Å": "Cl 0.00 0.00 -4.36; Si 1.41 -0.23 -6.05; Si -1.56 1.29 -3.44; W -1.36 -1.58 -5.17; W 1.36 -0.27 -2.61; Si 1.23 2.22 -4.29; Si -1.27 0.94 -6.53; Si -1.13 -1.42 -2.39"}}}, "barriers": {"rates": "By transition-state theory for one atom, at kT/h over the highest in free energy of the top and the two states, with no tunnelling or count of equivalent paths. Only that atom vibrates, harmonically and as in rev-vdW-DF2, with modes under 50 cm⁻¹ raised to that. At a top it has the two modes across its own motion.", "°C": [200, 300, 400], "from the face to the deep state": {"route": "PET-MAD's route has 9 saddles, of which DFT tried the highest 4.", "inward": {"barrier_eV": {"rev-vdW-DF2": 9.56, "RPBE": 10.08, "BEEF-vdW": 10.26, "r²SCAN+rVV10": 10.76, "range": "1.20 eV, 12% of their mean size"}, "rev-vdW-DF2_zero_point_change_to_the_top_eV": 0.0, "rev-vdW-DF2_prefactor_at_300_°C_per_s": "8.4e+11", "log10_rate_constant_per_s": {"rev-vdW-DF2": [-89.9, -72.2, -59.7], "RPBE": [-95.4, -76.7, -63.5], "BEEF-vdW": [-97.4, -78.3, -64.9], "r²SCAN+rVV10": [-102.7, -82.7, -68.7], "range": [12.8, 10.5, 9.0]}}, "outward": {"no_single_barrier_or_rate": "On PET-MAD the route passes a minimum 7.1 eV under this state, at a depth of -2.0 Å, from which it has to climb 3.1 eV. If it is that deep, it would hold the atom, and the top's height wouldn't give the time that this way takes.", "top_over_this_state_eV": {"rev-vdW-DF2": 0.15, "RPBE": 0.16, "BEEF-vdW": 0.19, "r²SCAN+rVV10": 0.32, "range": "0.17 eV, 83% of their mean size"}}, "top_in_rev-vdW-DF2": {"depth_Å": 3.78, "height_over_the_clean_face's_outermost_atoms_Å": -3.86, "nearest_neighbours_Å": {"Si": [2.26, 2.3, 2.56, 2.71, 2.75], "W": [2.35, 2.38]}, "bader_charge_e": -1.01, "largest_move_of_a_film_atom_Å": 1.54, "strain_energy_of_the_film_without_its_guests_on_the_structures_mesh_eV": 6.26, "wavenumbers_cm-1": "249 286", "it_and_its_neighbours_Å": "Cl 0.00 0.00 -3.86; Si 1.85 1.27 -3.59; Si -0.91 -0.13 -5.97; W -0.94 -0.08 -1.71; W 1.58 -1.29 -5.09; Si -0.80 2.37 -4.42; Si -0.80 -2.50 -4.52; Si 1.84 -1.29 -2.28"}, "minima_on_its_two_sides_in_rev-vdW-DF2": {"outer": {"is": "with one of the film's atoms moved by over 1.5 Å", "depth_Å": 2.95, "eV_against_the_top_on_the_structures_mesh": -1.16}, "inner": {"is": "deep", "depth_Å": 3.61, "eV_against_the_top_on_the_structures_mesh": -0.21}}}}, "doubts": ["Some of these results are doubtful; see the notes after them."], "notes_on_the_results": {"doubts": ["The deep state isn't the lowest that was found. A structure with one of the film's atoms moved by over 1.5 Å lies 0.97 eV lower, in rev-vdW-DF2 on the structures' mesh, and such structures weren't sought for themselves.", "The top before the deep state is mainly a motion of other atoms than the one that goes in, so its prefactors are rough."]}, "run_times": ["rev-vdW-DF2 single points on a crystal at several volumes in VASP (3 atoms): 327 s on 16 vCPUs (Intel Xeon).", "RPBE single points on a crystal at several volumes in VASP (3 atoms): 76 s on 16 vCPUs (Intel Xeon).", "BEEF-vdW single points on a crystal at several volumes in VASP (3 atoms): 552 s on 16 vCPUs (AMD EPYC).", "r²SCAN+rVV10 single points on a crystal at several volumes in VASP (3 atoms): 250 s on 16 vCPUs (AMD EPYC).", "a search with the learned potential PET-MAD, 5 runs (68 to 69 atoms): 18 to 6,620 s each on 16 vCPUs (AMD EPYC).", "rev-vdW-DF2 relaxation of a slab in VASP, with the learned potential PET-MAD choosing the steps, 12 runs (68 to 69 atoms): 356 to 12,016 s each on 16 vCPUs (AMD EPYC, Intel Xeon).", "rev-vdW-DF2 single point on a slab in VASP, with Bader's charges by critic2, 4 runs (68 to 69 atoms): 570 to 882 s each on 16 vCPUs (AMD EPYC, Intel Xeon).", "RPBE, BEEF-vdW and r²SCAN+rVV10 single points on a slab in VASP, 4 runs (68 to 69 atoms): 1,994 to 4,383 s each on 16 vCPUs (AMD EPYC, Intel Xeon).", "rev-vdW-DF2 test for spin in VASP (68 atoms): 1,015 s on 16 vCPUs (AMD EPYC).", "rev-vdW-DF2 test for spin, force constants of a guest, and single point without it in VASP, 3 runs (69 atoms): 1,190 to 1,651 s each on 16 vCPUs (AMD EPYC, Intel Xeon).", "rev-vdW-DF2 search for a saddle in VASP, with the learned potential PET-MAD choosing the steps, 4 runs (69 atoms): 959 to 2,115 s each on 16 vCPUs (AMD EPYC).", "rev-vdW-DF2 relaxations from a saddle's two sides in VASP, with the learned potential PET-MAD choosing the steps (69 atoms): 2,196 s on 16 vCPUs (AMD EPYC).", "rev-vdW-DF2 relaxation of a molecule, and its single points in four functionals, in VASP, 2 runs (2 atoms): 132 to 182 s each on 16 vCPUs (AMD EPYC)."]}